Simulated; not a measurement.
{"formula": "ScZrCo", "space_group": "Cm", "property": "relaxed structure and formation energy", "method": {"name": "r²SCAN", "program": "dft", "known_error": "On magnetic metals in our tests, it missed measured formation enthalpies by 0.08 eV per atom and volumes by 2% on average. Its competing phases and elements may have used any of our builds. Put on one zero, their energies agreed within 0.13 meV per atom in nine of ten, but about one magnetic run in fifty ended in another state."}, "notes": ["A learned potential took the relaxation's first steps, and DFT finished it. No distortion of lower symmetry was looked for, except any that an order of spins or orbitals brings, so the crystal may be unstable against one.", "The hull is built from a list of measured and predicted phases of these elements, in the same method. Most of those were relaxed by a learned potential and then loosely by DFT, which in a few left the potential's cell as it was.", "In our tests the cohesive energies of 22 transition metals missed by 0.4 eV per atom on average, and a compound carries its elements' errors in proportion.", "The states at the Fermi level are averaged over about 0.1 eV.", "A label such as Sc1 counts that element's sites, in the structure's order.", "The formation energy is relative to hcp Sc (ferromagnetic in r²SCAN, unlike the real metal; the moments lower that metal by about 40 meV per Sc atom), ω-Zr (lower in r²SCAN than its usual form) and ferromagnetic fcc Co (lower in r²SCAN than its usual form).", "r²SCAN puts the magnetic metals Cr, Fe and Co too low in energy beside many of their compounds, so one that has been made can seem unstable, most of all where that element is among its competing phases. In our tests, the formation energies of CoSb, Co₂P, Zr₂Co, HfCo₂, FeGe, FeSi and Cr₃Si lay about 0.1 to 0.2 eV per atom above measured ones, but those of Pt's alloys with Cr or Fe (CrPt₃, FePt, FePt₃ and Fe₃Pt) lay about as far below.", "r²SCAN can give a metal moments that are too large, or that the real one lacks, and can choose the wrong order."], "structure": {"cell": {"a": 11.318, "b": 3.283, "c": 7.362, "beta": 123.71}, "sites": [["Sc", "2a", 0, 0, 0], ["Sc", "2a", 0.4344, 0, 0.321], ["Zr", "2a", 0.1839, 0, 0.7759], ["Zr", "2a", 0.7561, 0, 0.4585], ["Co", "2a", 0.4642, 0, 0.6974], ["Co", "2a", 0.7202, 0, 0.0795]], "relaxed_in": "r²SCAN", "before_relaxation": {"source": "a calculated one from the Alexandria database", "space_group": "Cm", "cell": {"a": 11.049, "b": 3.388, "c": 7.273, "beta": 123.94}, "sites": [["Sc", "2a", 0, 0, 0], ["Sc", "2a", 0.4271, 0, 0.3067], ["Zr", "2a", 0.1781, 0, 0.7585], ["Zr", "2a", 0.7573, 0, 0.4546], ["Co", "2a", 0.4562, 0, 0.6974], ["Co", "2a", 0.7218, 0, 0.0609]]}}, "values": {"formation_energy_eV_per_atom": -0.156, "energy_above_hull_meV_per_atom": 78, "cohesive_energy_eV_per_atom": 4.97, "band_gap_eV": 0.0, "states_at_fermi_level_per_eV_per_atom": 0.74, "unenhanced_sommerfeld_coefficient_mJ_per_K2_per_mol_of_atoms": 1.74, "density_g_per_cm3": 5.7, "volume_Å3_per_atom": 18.96, "magnetic_order": "antiferromagnetic", "kind_of_order_is_decided_in_this_method": true, "net_moment_μB_per_formula_unit": 0.0, "dimensions_of_bonding": 3, "is_polar": true, "nearest_neighbours_Å": {"Zr–Co": 2.59, "Sc–Co": 2.6}, "neighbours": {"Sc1": "4 Co (2 at 2.61 and 2 at 2.76 Å), 4 Sc at 3.28 Å and 6 Zr at 3.30 to 3.42 Å", "Sc2": "3 Co (1 at 2.60 and 2 at 2.64 Å), 6 Zr at 3.17 to 3.39 Å and 4 Sc at 3.28 Å", "Zr1": "4 Co (2 at 2.62 and 2 at 2.76 Å), 4 Zr (2 at 3.28 and 2 at 3.31 Å) and 6 Sc at 3.30 to 3.42 Å", "Zr2": "3 Co (1 at 2.59 and 2 at 2.60 Å), 6 Sc at 3.17 to 3.41 Å and 4 Zr (2 at 3.28 and 2 at 3.31 Å)", "Co1": "4 Zr (2 at 2.60 and 2 at 2.76 Å), 3 Sc (1 at 2.60 and 2 at 2.61 Å) and 1 Co at 2.69 Å", "Co2": "3 Zr (1 at 2.59 and 2 at 2.62 Å), 4 Sc (2 at 2.64 and 2 at 2.76 Å) and 1 Co at 2.69 Å"}, "lowest_mixture_of_other_formulas": [{"formula": "ScZrCo2", "space_group": "Fm-3m", "share_of_atoms": 0.667, "formation_energy_eV_per_atom": -0.344, "structure_is_from": "the Materials Project"}, {"formula": "ScZr8", "space_group": "P6/mmm", "share_of_atoms": 0.188, "formation_energy_eV_per_atom": -0.02, "structure_is_by_analogy": true}, {"formula": "Sc", "share_of_atoms": 0.146}], "energy_above_that_mixture_meV_per_atom": 78}, "notes_on_the_results": {"notes": ["Another structure of this formula, one from our own calculations in space group Pnma, lies 22 meV per atom below the crystal. That structure has a formation energy of −0.178 eV per atom and 18.4 Å³ per atom, and is listed with 12 atoms in its primitive cell. On its own mesh of k-points, that structure's gap is zero in r²SCAN.", "The relaxed crystal is itself among the listed phases, one from Alexandria."]}, "run_times": {"relaxation_and_ground_state": ["The learned potential PET-OMat, first guess at the structure, which DFT may not use (6 atoms): 11 s on 4 vCPUs (AMD EPYC).", "r²SCAN single point, 5 runs (6 atoms): from 13 s (80 k-points, spin-polarised) to 47 s (432 k-points, spin-polarised, light settings) on 4 vCPUs (AMD EPYC), summing to 2.6 min.", "r²SCAN single point, 15 runs (spin-polarised): from 15 s (6 atoms, 480 k-points, light settings) to 86 s (12 atoms, 240 k-points, light settings) on 16 vCPUs (AMD EPYC), summing to 8.8 min.", "r²SCAN relaxation, 3 runs (spin-polarised): from 42 s (12 atoms, 192 k-points, 5 steps) to 49 s (6 atoms, 375 k-points, 6 steps) on 16 vCPUs (AMD EPYC), summing to 2.3 min.", "r²SCAN single point, 2 runs (12 atoms, 240 k-points, spin-polarised, light settings): 2.5 to 11 min each on 16 vCPUs (AMD EPYC).", "r²SCAN single point with band energies (12 atoms, 480 k-points, bands at 277 k-points, spin-polarised): 1.9 min on 16 vCPUs (AMD EPYC).", "Together these used 7.1 vCPU-hours."]}}